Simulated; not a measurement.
{"formula": "Ca2PdCu3P4", "space_group": "P-4m2", "property": "Bader charges", "method": {"name": "r²SCAN, with Bader's analysis of the density", "program": "our DFT code", "known_error": "In our tests on over 100 crystals, our DFT code's and VASP's mean charges of an element differed by 0.01 e in the median, and by about 0.3 e at most, in perchlorates, where our DFT code's match a calculation with all the electrons."}, "notes": ["Sites are numbered by element in the order of the structure's list, and are given only where an element's atoms differ by 0.05 e or more.", "A Bader charge is not an oxidation state: in a salt it's usually smaller, and in an alloy it also counts how the atoms share the space.", "Our own script averages the atoms' charges, and gives any maximum of the density on a bond between two like atoms of a non-metal or metalloid to those atoms.", "Electrons between the atoms, as in an electride, count as an atom's unless the density has a maximum there."], "structure": {"cell": {"a": 4.095, "c": 9.601}, "sites": [["Ca", "2g", 0, 0.5, 0.2542], ["Pd", "1a", 0, 0, 0], ["Cu", "1b", 0.5, 0.5, 0], ["Cu", "2g", 0, 0.5, 0.6235], ["P", "1c", 0.5, 0.5, 0.5], ["P", "1d", 0, 0, 0.5], ["P", "2g", 0, 0.5, 0.862]], "relaxed_in": "r²SCAN", "starting_structure": "a calculated one from the Alexandria database"}, "values": {"mean_charges_e": {"Ca": 1.43, "Pd": -0.32, "Cu": 0.13, "P": -0.74}, "charges_of_unlike_sites_e": {"Cu1": 0.23, "Cu2": 0.09, "P1": -0.64, "P2": -0.63, "P3": -0.84}, "mean_basin_volumes_Å3": {"Ca": 12.9, "Pd": 18.1, "Cu": 12.9, "P": 19.6}}, "ground_state": {"method": "r²SCAN", "program": "our DFT code", "energy_above_hull_meV_per_atom": 95, "magnetic_order": "none"}, "run_times": {"this_property": ["Our DFT code, r²SCAN single point with Bader charges (10 atoms, 576 k-points): 42 s on 4 vCPUs (AMD EPYC)."]}}